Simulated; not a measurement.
{"formula": "Ti3AuN", "space_group": "Pm-3m", "property": "magnetic moments under pressure", "method": {"name": "r²SCAN, from cells of slightly less and more volume with the shape and atoms relaxed, at 0 K", "program": "dft", "known_error": "In our tests of r²SCAN on three strongly magnetic metals, the net moment's fall with pressure was within 12% of the measured one in two of them, but three times too small in YFe₂, and in 29 crystals whose d ln m/d ln V was 1 or more, another meta-GGA found no magnetic order in half, and typically differed by a factor of two in the rest."}, "notes": ["The values leave out spin–orbit coupling."], "caution": "Some of these results are doubtful; see the notes after them.", "structure": {"cell": {"a": 4.116}, "sites": [["Ti", "3c", 0, 0.5, 0.5], ["Au", "1a", 0, 0, 0], ["N", "1b", 0.5, 0.5, 0.5]], "relaxed_in": "r²SCAN", "starting_structure": "a calculated one, made by putting other elements into a structure from the Materials Project or the Crystallography Open Database and relaxing it with the learned potential PET-OMat"}, "values": {"log_moment_slope_with_log_volume": 0.68, "hydrostatic_bulk_modulus_GPa": 194}, "ground_state": {"method": "r²SCAN", "program": "dft", "energy_above_hull_meV_per_atom": 0, "magnetic_order": "ferromagnetic"}, "notes_on_the_results": {"notes": ["With 2% less and more volume (steps of 0.02 in ln V), and the shape and atoms relaxed, in the same magnetic order, the pressure changes by +4.05 and −3.71 GPa, which is a bulk modulus of 194 GPa.", "The integral of the spin density's size, which is 0.27 μB per atom, changes by −1.07% when squeezed and by +1.66% when stretched, so d ln m/d ln V is 0.68. The net moment changes by −0.005 and +0.012 μB per formula unit.", "Its elastic constants didn't settle whether the structure is mechanically stable, and these results are for it with its symmetry kept.", "The remaining notes are on the crystal's structure and ground state.", "DFT often gives a metal weak moments that the real one lacks, so this one's may not be real."]}, "run_times": {"this_property": ["r²SCAN relaxation in a fixed cell, 3 runs (5 atoms, 1,372 k-points, spin-polarised, 1 step): 5 to 7 s each on 16 vCPUs (AMD EPYC), summing to 18 s."]}}